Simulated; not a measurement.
{"formula": "Ge3Si13", "space_group": "P1", "property": "point defect", "of": {"defect": "In on Ge's site", "site": ["Ge", "1a", 0.5001, 0.8155, 0.062]}, "method": {"name": "r²SCAN supercell at one k-point, searched from several starting structures in PBEsol, corrected for its size, and set against HSE06's band edges", "program": "VASP 6.6.1, with our DFT code for the band edges and the permittivity, and pydefect 0.10.1 for the correction", "known_error": "Twenty-four acceptors' levels were 0.26 eV from measured ones on average, and mostly too deep; formation energies were 0.5 eV off for Schottky and Frenkel pairs, nearly all in halides, and a like calculation of neutral oxygen vacancies was 0.8 eV off."}, "caution": "Some of these results are doubtful; see the notes after them.", "values": {"host_band_gap_eV": 1.1, "stable_charges": [0, -1], "transition_levels": [{"charges": "0/-1", "above_valence_band_eV": 0.08, "below_conduction_band_eV": 1.03, "kind": "probably a shallow acceptor"}], "formation_energy_with_fermi_level_at_valence_band_top_eV": {"0": 1.57, "-1": 1.65}, "formation_energy_with_fermi_level_in_mid_gap_eV": 1.1, "growth_for_these_energies": {"favours_the_defect": "most", "chemical_potentials_from_elements_at_0_K_eV": {"In": 0.0, "Ge": 0.0}, "in_equilibrium_with": ["elemental Ge", "elemental In"]}, "unpaired_electrons": {"0": 1, "-1": 0}}, "structure": {"cell": {"a": 6.714, "b": 10.254, "c": 10.255, "alpha": 81.78, "beta": 70.9, "gamma": 83.74}, "sites": [["Ge", "1a", 0, 0, 0], ["Ge", "1a", 0.0008, 0.3736, 0.8759], ["Ge", "1a", 0.3724, 0.6059, 0.046], ["Ge", "1a", 0.5001, 0.8155, 0.062], ["Ge", "1a", 0.8728, 0.6735, 0.3581], ["Ge", "1a", 0.8739, 0.5506, 0.7305], ["Si", "1a", 0.0004, 0.2499, 0.2506], ["Si", "1a", -0.0003, 0.8787, 0.3754], ["Si", "1a", 0.0002, 0.755, 0.7478], ["Si", "1a", 0.0025, 0.498, 0.4966], ["Si", "1a", 0.3723, 0.8614, 0.2995], ["Si", "1a", 0.3725, 0.7369, 0.6708], ["Si", "1a", 0.3736, 0.1109, 0.5464], ["Si", "1a", 0.3746, 0.2329, 0.1717], ["Si", "1a", 0.3747, 0.4839, 0.4215], ["Si", "1a", 0.378, 0.9884, 0.9176], ["Si", "1a", 0.3794, 0.3597, 0.7941], ["Si", "1a", 0.4931, 0.6882, 0.4384], ["Si", "1a", 0.4962, 0.5636, 0.8082], ["Si", "1a", 0.499, 0.0631, 0.3134], ["Si", "1a", 0.5004, 0.1896, 0.9363], ["Si", "1a", 0.5008, 0.3127, 0.5613], ["Si", "1a", 0.5001, 0.4338, 0.1894], ["Si", "1a", 0.5002, 0.9393, 0.6854], ["Si", "1a", 0.8718, 0.1713, 0.857], ["Si", "1a", 0.8725, 0.0487, 0.2369], ["Si", "1a", 0.8722, 0.4203, 0.1126], ["Si", "1a", 0.8748, 0.2968, 0.4835], ["Si", "1a", 0.8739, 0.9249, 0.6084], ["Si", "1a", 0.8776, 0.7947, 0.982], ["Si", "1a", 0.9948, 0.6234, 0.1228], ["Si", "1a", 0.9994, 0.1264, 0.6239]], "relaxed_in": "r²SCAN", "starting_structure": "a calculated one from the Open Quantum Materials Database"}, "ground_state": {"method": "r²SCAN", "program": "our DFT code", "energy_above_hull_meV_per_atom": 5, "magnetic_order": "none"}, "notes_on_the_results": {"notes": ["Charges from +3 to −1 were calculated, in a supercell of 64 atoms whose images lie 10.3 Å apart. There, at one mean-value k-point, away from Γ, VASP relaxed 18 defect structures with PBEsol, and then, with r²SCAN, the best at each charge that the defect held. A relaxation stops, often at its first step in the second functional, once it is predicted to gain under 4 meV more in the first or 8 meV in the second, and that gain is counted. One that runs out of steps may have up to 50 meV left. The size correction (after Kumagai and Oba) uses a static permittivity of 12.2. Of three sites it is on the one that is lowest at a charge of −1, by 0.04 and 0.11 eV in PBEsol. Its other charges were started only there, and on another site its levels may differ. Of the six sites that Ge has, only three were calculated.", "Aligned by the mean electrostatic potential, HSE06's valence-band top lies 0.24 eV below r²SCAN's, and its conduction-band bottom 0.10 eV above r²SCAN's, whose gap is 0.76 eV with the supercell's settings. Unless it is said below, a deep level stays put while those edges move, so its depth changes by that edge's shift.", "At a charge of 0 the hole has a wide orbital made of the band's own states, so that hole's energy is counted from the valence-band top, and moves with it from r²SCAN to HSE06.", "At a charge of −1, it has 3 Si at 2.53 Å and 1 Ge at 2.56 Å, where Ge had 3 Si at 2.40 Å and 1 Ge at 2.45 Å. At a charge of 0, with one unpaired electron and 34% of the atoms' spin on one Ge, one In and one Si, it has 3 Si at 2.52 to 2.58 Å and 1 Ge at 2.59 Å, where Ge had 3 Si at 2.40 Å and 1 Ge at 2.45 Å.", "These energies put the crystal 5 meV per atom above its competing phases of other formulas, which is within the functional's error, so it is taken as level with them, which narrows the chemical potentials' range or fixes them.", "With the Fermi level at the valence-band top, the formation energy is 2.95 eV at a charge of +3, 2.25 eV at +2 and 1.75 eV at +1. By these runs those charges are never stable, and in a larger cell the defect may not keep them.", "The level (0/−1) is probably shallow, since nearly all of its depth is the correction for the cell's size. Only the nearest neighbours are listed, so longer bonds may be left out.", "The remaining notes are on the crystal's structure and ground state.", "At its size, the gap in r²SCAN is typically 20 to 40% too narrow, by our tests, and can be under half the real one."]}, "run_times": {"this_property": ["Our DFT code, r²SCAN single point (32 atoms, 18 k-points): 2.0 min on 4 vCPUs (AMD EPYC 7R43).", "Our DFT code, HSE06 single point with band energies (32 atoms, 18 k-points, bands at 7 k-points): 9.7 min on 32 vCPUs (AMD EPYC).", "Our DFT code, r²SCAN single point with band energies (32 atoms, 40 k-points, bands at 4 k-points): 44 s on 4 vCPUs (AMD EPYC 9R45).", "Our DFT code, r²SCAN DFPT Γ-point phonons, permittivity and Born charges with their ground state (32 atoms, 40 k-points, 105-point k-mesh for the density and further k-points of its own for the field's response): 8.2 min on 16 vCPUs (AMD EPYC).", "pydefect, finite-size charge corrections, 23 runs: 2 to 6 s each on 4 vCPUs (Intel Xeon), summing to 52 s.", "Its runs, timed or not, include those on the perfect crystal, and any on an element, but not those behind its hull of competing phases."]}}